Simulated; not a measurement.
{"formula": "Ag3Te2S", "space_group": "Cmcm", "property": "optical response and colour of a metal", "method": {"name": "r²SCAN+rVV10", "program": "dft", "known_error": "In our tests on 21 metals, its reflectance near 633 nm missed the measured one by 4 percentage points in the median, but by 19 to 28 in copper, TiN and AuAl₂, and in an earlier test by 38 in VN."}, "notes": ["The spectrum is that of independent particles, without local fields or spin–orbit coupling. The free electrons' damping isn't calculated, but taken as 0.1 eV. The transitions between bands are smeared by 0.1 eV, and their lifetimes, which would smooth peaks and dips, are left out.", "r²SCAN+rVV10 puts the filled d bands of Ag too high, so any transitions from them begin too low, in a true metal by some tenths of an eV.", "The lowest plasmon is taken as the first energy at which ε₁ rises through zero with an ε₂ under 2, or under 5 if that zero is sharp. The strongest peak of energy loss can lie far higher."], "structure": {"cell": {"a": 4.19, "b": 7.95, "c": 19.044}, "sites": [["Ag", "4c", 0, 0.0645, 0.25], ["Ag", "8f", 0, 0.1536, 0.6261], ["Te", "8f", 0, 0.4781, 0.5706], ["S", "4c", 0, 0.7419, 0.25]], "relaxed_in": "r²SCAN+rVV10", "starting_structure": "a calculated one, made by putting other elements into a structure from the Materials Project or the Crystallography Open Database and relaxing it with the learned potential PET-OMat"}, "values": {"unscreened_plasma_energy_of_free_electrons_eV": 2.75, "least_unscreened_plasma_energy_over_polarisations_eV": 1.15, "polarisation_of_plasmon_and_onset": "along a", "lowest_plasmon_eV": 1.77, "interband_onset_eV": null, "width_of_clear_window_above_plasmon_eV": 0.0, "reflectance_percent": {"450 nm": 23, "550 nm": 28, "633 nm": 24, "650 nm": 24}, "permittivity_at_633_nm": {"ε1": 6.1, "ε2": 5.3}, "dip_in_reflectance": {"wavelength_nm": 460, "reflectance_percent": 22}, "interband_ε2": {"0.5 eV": 21, "0.75 eV": 14, "1 eV": 4.4, "1.25 eV": 4.8, "1.5 eV": 5.5, "2 eV": 5.4, "3 eV": 4.5, "5 eV": 8.8}, "colour_CIELAB": {"L*": 59, "a*": -5, "b*": 5, "C*": 8}, "sunlight_absorbed_by_an_opaque_piece_percent": 64, "daylight_through_a_10_nm_film_percent": 59, "width_of_hyperbolic_range_eV": 0.55, "absorption_of_a_small_sphere_in_water_um2_per_um3": {"400 to 700 nm": 13, "700 to 1350 nm": 16}, "mean_interband_ε2_from_800_to_2500_nm": 8.7}, "ground_state": {"method": "r²SCAN+rVV10", "program": "dft", "energy_above_hull_meV_per_atom": 53, "magnetic_order": "none"}, "notes_on_the_results": {"notes": ["A reflectance is a flat surface's at normal incidence, and the colour is that of its mirror reflection in daylight. They and ε are means over polarisations. The film is free-standing, and the sunlight is AM1.5G. The sphere is far smaller than the wavelength, and a value for a range is a mean over photon energy. The dip is the lowest clear local minimum from 390 to 750 nm, and its place is only rough.", "The crystal is so anisotropic that the film is calculated from the whole tensor of ε, and not from its mean. The film's value is the daylight that passes through flat grains which are much wider than the wavelength, averaged over all their orientations, for unpolarised light that falls face on. A single crystal 10 nm thick would pass 44 to 70%, depending on its orientation. A film whose grains are far smaller than its thickness would pass 55%, by Bruggeman's effective medium. We haven't tested either model of the grains against a measured film, and grains of a size between them can give a value outside both.", "The free electrons' plasma energy is 2.75 eV (3.8 along a, 2.6 along b and 1.2 along c). The plasmon is given for light polarised along a, where the crystal conducts best. With the transitions between bands, the lowest plasmon lies at 1.77 eV, where that polarisation's ε₁ rises through zero and ε₂, with the free electrons' part, is 1.8. By axis, the lowest plasmons are: 1.77 eV along a, none under 8 eV (a zero at 1.07 eV is too damped) along b and none under 8 eV (a zero at 0.20 eV is too damped) along c.", "Up to 8 eV, the mean ε₂ of the transitions between bands has local peaks of 21 at 0.5 eV, 8.4 at 2.3 eV and 9.0 at 4.9 eV. For light polarised along a, the ε₂ of the transitions between bands is already over 1 at 0.3 eV, the lowest energy that is looked at, so no onset is given. It is over 1 at the plasmon, so no clear window, in which it would stay under 1, opens there.", "At 633 nm, by axis, ε is 1.4 + 1.9i along a, 4.0 + 4.9i along b and 13 + 9.1i along c. Depending on the polarisation, it reflects 10% along a, 24% along b and 38% along c, a contrast of 28 points.", "Between 0.5 and 5 eV, a small sphere of it in water absorbs with its most prominent peak at 1.47 eV, where its cross-section for each volume is 25 μm² per μm³ and ε is −3.0 + 2.4i for the polarisation that absorbs most. By 5 eV that cross-section has risen further, to 37. The sphere's plasmon needs ε₁ near −3.5 and a small ε₂.", "From 0.98 eV to 1.53 eV the crystal is hyperbolic: ε₁ is negative for one polarisation and positive for another, and in both larger in size than ε₂. The loss matters least at 1.12 eV, where ε is −9.0 + 3.6i along a, 1.3 + 4.1i along b and 11 + 6.5i along c. Its lower end is set by the positive ε₁, and just beyond it ε is 6.3 + 6.9i along c. Its upper end is set by the negative ε₁, and just beyond it ε is −2.2 + 2.2i along a. The next widest such range is from 0.30 to 0.59 eV."]}, "run_times": {"this_property": ["r²SCAN+rVV10 single point with independent-particle optics (12 atoms, 216 k-points, 108-point k-mesh for the optics, 183 bands, k·p interpolation between the k-points): 34 s on 16 vCPUs (AMD EPYC)."]}}